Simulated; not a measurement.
{"formula": "Mn(VO)2(PO4)2", "space_group": "P2_1/c", "property": "band gap", "method": {"name": "HSE06, without phonons or spin–orbit coupling", "program": "dft", "known_error": "In our tests on 44 magnetic insulators of 3d metals, HSE06 missed the measured gap, mostly an edge of absorption, by 0.7 eV on average, and was usually too wide."}, "notes": ["Whether the gap is direct is judged in the zone of the magnetic cell, which is twice as large as the crystal's primitive cell and folds its bands.", "Excitations within a partly filled d shell can absorb light far below this gap.", "The remaining notes are on the crystal's structure and ground state.", "r²SCAN+U can choose the wrong magnetic order, or give one to a crystal that really has none."], "values": {"band_gap_eV": 3.11, "gap_type": "indirect", "least_direct_gap_eV": 3.17, "sizes_of_the_largest_moments_within_atomic_spheres_μB": {"Mn": 4.18, "V": 0.78}}, "structure": {"cell": {"a": 6.334, "b": 7.453, "c": 7.42, "beta": 90.17}, "sites": [["Mn", "2a", 0, 0, 0], ["V", "4e", 0.2612, 0.2166, 0.3273], ["P", "4e", 0.2502, 0.6154, 0.1236], ["O", "4e", 0.0556, 0.7411, 0.1235], ["O", "4e", 0.2286, 0.0132, 0.7865], ["O", "4e", 0.2382, 0.1637, 0.1108], ["O", "4e", 0.2596, 0.5087, 0.9488], ["O", "4e", 0.4414, 0.7387, 0.1433]], "relaxed_in": "r²SCAN+U (U = 1.7 eV on Mn and 1 eV on V)", "starting_structure": "a guess, made by putting other elements into another crystal's structure, and relaxing or resizing it with learned potentials"}, "ground_state": {"method": "r²SCAN+U", "program": "dft", "energy_above_hull_meV_per_atom": 0, "band_gap_eV": 1.73, "magnetic_order": "antiferromagnetic"}, "run_times": {"this_property": ["HSE06 single point with band energies (60 atoms, 12 k-points, bands at 6 k-points, spin-polarised): 5.4 min on 32 vCPUs (AMD EPYC)."]}}